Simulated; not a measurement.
{"formula": "MnPt2", "space_group": "Cmcm", "property": "magnetic moments under pressure", "method": {"name": "r²SCAN, from cells of slightly less and more volume with the shape and atoms relaxed, at 0 K", "program": "dft", "known_error": "In our tests of r²SCAN on three strongly magnetic metals, the net moment's fall with pressure was within 12% of the measured one in two of them, but three times too small in YFe₂, and in 29 crystals whose d ln m/d ln V was 1 or more, another meta-GGA found no magnetic order in half, and typically differed by a factor of two in the rest."}, "notes": ["r²SCAN can give V, Cr or Mn moments that are too large, or that the real metal lacks, and may then make it far too soft. In one test, on ten metals in which a third or more of the atoms were of those elements and had at least 1 μB, three bulk moduli were 24 to 43% below the measured ones, and the rest within 18%.", "The values leave out spin–orbit coupling.", "The remaining notes are on the crystal's structure and ground state.", "r²SCAN can give a metal moments that are too large, or that the real one lacks, and can choose the wrong order.", "r²SCAN's large moments on Mn made several metals' volumes over 5% too large in our tests."], "caution": "The crystal's structure or ground state is in some doubt; see the notes after the results.", "structure": {"cell": {"a": 3.832, "b": 11.813, "c": 3.968}, "sites": [["Mn", "4c", 0, 0.0866, 0.25], ["Pt", "4c", 0, 0.4206, 0.25], ["Pt", "4c", 0, 0.7446, 0.25]], "relaxed_in": "r²SCAN", "starting_structure": "a calculated one from the Alexandria database"}, "values": {"log_moment_slope_with_log_volume": 0.48, "hydrostatic_bulk_modulus_GPa": 201}, "ground_state": {"method": "r²SCAN", "program": "dft", "energy_above_hull_meV_per_atom": 34, "magnetic_order": "antiferromagnetic"}, "notes_on_the_results": {"notes": ["With 2% less and more volume (steps of 0.02 in ln V), and the shape and atoms relaxed, in the same magnetic order, the pressure changes by +4.23 and −3.82 GPa, which is a bulk modulus of 201 GPa. Each 1% of volume changes a by 0.35%, b by 0.35% and c by 0.30%.", "The integral of the spin density's size, which is 1.49 μB per atom, changes by −0.97% when squeezed and by +0.93% when stretched, so d ln m/d ln V is 0.48.", "The remaining notes are on the crystal's structure and ground state.", "Another structure of this formula, one built by analogy with a form of MnPd₂, in space group Pnma, lies 21 meV per atom below the crystal."]}, "run_times": {"this_property": ["r²SCAN relaxation in a fixed cell, 6 runs (6 atoms, 972 k-points, spin-polarised): from 17 s (2 steps) to 29 s (4 steps) on 16 vCPUs (AMD EPYC), summing to 2.4 min."]}}